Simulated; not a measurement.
{"fragment": "TaI", "formula": "TaI", "face": "TaSi₂(10-12)", "about": "Part of a network of reactions for the thermal atomic layer deposition of TaSi2 on itself. The slab was cut from the crystal at rev-vdW-DF2's lattice (a = 4.800, c = 6.586 Å), and is 7.6 Å thick, with its lowest 52% of atoms held and Si outermost. In rev-vdW-DF2 it had the lowest surface energy of 24 endings of 6 low-index faces that aren't polar, each in its smallest cell, at chemical potentials midway between those of the film's equilibria with its two neighbouring solids. In rev-vdW-DF2's tests of this slab with Cl, CO and an adatom, a finer k-mesh than the energies' moved an energy of adsorption by up to 0.009 eV (0.6%), a wider cell (where the site was the same) by 0.01 eV (0.7%), and more held layers by 0.06 eV (3.8%), where the percentages are of those energies' mean size.", "method": "Plane-wave PAW DFT. rev-vdW-DF2 made the structures and vibrations, from starts that learned potentials proposed, and r²SCAN+rVV10, optB88-vdW and RPBE are single points on those structures. optB88-vdW is close kin to rev-vdW-DF2, so their agreement shows little, and RPBE has no dispersion, so it binds large fragments too weakly. A star marks what is adsorbed. Each fragment is alone in its cell on a clean face, where a film that grows is crowded and rough. Energies are electronic, with no zero-point energy unless they say so. The slab is Ta27Si60, with its lowest 45 atoms held, in a cell of 1.53 nm² by 25 Å, with a dipole correction. Its k-mesh is 2×2 shifted for structures and 3×3 shifted for energies, which are extrapolated from a Gaussian smearing of 0.2 eV. Each energy had a search for lower electronic states. rev-vdW-DF2's also tested for a magnet, and the other methods have spin only where it found one. Free molecules and solids were relaxed in rev-vdW-DF2 too, in cells and meshes of their own, and each method has one cutoff for them and the slab. Atoms count as bonded within 1.22 times the sum of their covalent radii plus 0.1 Å, and hollows of different stacking aren't told apart. Wavenumbers are with the slab held still, so by the reduced mass the stretch of a bond to one of its atoms is too low, by up to about half where that atom is much the lighter.", "search": "The learned potential PET-MAD relaxed 40 starts, which were made by docking it at random sites. It then tried 16 changes to the lowest. Another learned potential relaxed 48 more starts. DFT relaxed 2 of the proposed structures.", "known_errors": ["Against 9 binding energies of H, O and small molecules on Ru, Rh and Ir, derived from measurements, the mean absolute error was 0.33 eV (29% of the mean size) in rev-vdW-DF2, 0.49 (43%) in r²SCAN+rVV10, 0.33 (29%) in optB88-vdW and 0.29 (25%) in RPBE. In rev-vdW-DF2, all of them were too strong. RPBE's error is mostly that of NH₃ and two alkanes, which it binds too weakly or not at all. In rev-vdW-DF2, 7 differences between them of over 0.2 eV (0.61 on average) were 25% off, and 100% had the right sign. So rev-vdW-DF2 missed our pass mark (0.2 eV and 25%, with differences under 50% off and 85% right in sign). Trends between faces are barely tested. No measured case had a halogen, a precursor or a large ligand, or was on Mo or a compound.", "In all 26 whole reactions that were checked against tabulated enthalpies (of metal halides, carbonyls and RuO₄), all four methods put the way from the gaseous precursor to the film too far uphill, by a mean 1.6 to 1.9 eV a molecule (47% to 57% of the mean size). Their spread doesn't show this error, and how it's shared among the steps is unknown.", "A random 75 early fragments were searched again, about three times as hard and from another seed. In rev-vdW-DF2 that found a state over 0.1 eV lower (3% of a mean formation energy) in 6 of them, by at most 0.8 eV. The larger ones among them had had about 50 to 65 starts on PET-MAD, where later ones have 112."], "formation_energy_eV": {"reaction": "Ta(solid) + HI(g) → TaI* + 0.5 H2(g)", "rev-vdW-DF2": -1.71, "r²SCAN+rVV10": -1.95, "optB88-vdW": -1.74, "RPBE": -1.62, "range": "0.33 eV, 19% of their mean size (0.24 eV without RPBE)", "signs": "agree"}, "in_rev-vdW-DF2": {"bonded": "Ta to 5 Si and 2 Ta", "bonds_to_the_slab_Å": {"Ta1–Si(s)": [2.55, 2.55, 2.64, 2.66, 2.73], "Ta1–Ta(s)": [3.15, 3.19]}, "own_bonds_Å": {"Ta1–I2": 2.66}, "bader_charge_e": 0.52, "bader_charges_e": {"Ta1": 0.96, "I2": -0.44}, "work_function_eV": {"clean": 4.94, "with_it": 4.98}, "d_band_centre_of_the_bonded_atoms_when_clean_eV": 0.62, "largest_move_of_a_slab_atom_Å": 0.29, "wavenumbers_cm-1": "19 23 94 103 142 213", "poses_and_their_eV_above_it_on_the_structures_mesh": [["Ta to 5 Si and 2 Ta", 0.0], ["Ta to 5 Si and 3 Ta", 0.42]], "structure_Å": "Ta1 0.00 0.00 0.87; I2 0.40 -0.40 3.47; Si(s) -0.19 0.15 -1.67; Ta(s) -2.59 -0.79 -0.74; Ta(s) 0.58 2.68 -0.77; Si(s) 1.65 -1.41 -0.67; Si(s) -0.76 -2.47 -0.02; Si(s) 2.32 0.91 -0.01; Si(s) -1.82 1.61 0.10"}, "run_times": ["a search for a fragment's poses with the learned potential PET-MAD (89 atoms): 308 s on 16 vCPUs (AMD EPYC).", "relaxations with a learned potential, and not DFT (89 atoms): 10 s on one shared H100.", "rev-vdW-DF2 relaxation of a slab, 3 runs (87 to 89 atoms): 36 to 219 s each on 16 vCPUs (AMD EPYC).", "rev-vdW-DF2 single point on a slab, with a search for lower electronic states, 3 runs (87 to 89 atoms): 24 to 652 s each on 16 vCPUs (AMD EPYC, Intel Xeon).", "r²SCAN+rVV10 single point on a slab, with a search for lower electronic states, 2 runs (87 to 89 atoms): 135 to 287 s each on 16 vCPUs (AMD EPYC).", "optB88-vdW single point on a slab, with a search for lower electronic states, 2 runs (87 to 89 atoms): 43 to 120 s each on 16 vCPUs (AMD EPYC).", "RPBE single point on a slab, with a search for lower electronic states, 2 runs (87 to 89 atoms): 48 to 99 s each on 16 vCPUs (AMD EPYC).", "rev-vdW-DF2 force constants of an adsorbate by finite differences in the DFT code (89 atoms): 337 s on 16 vCPUs (AMD EPYC)."]}